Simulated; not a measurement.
{"formula": "Bi3SbSe6", "space_group": "P2_1/m", "property": "band gap under pressure", "method": {"name": "r²SCAN+rVV10, from cells of slightly less and more volume with the shape and atoms relaxed, at 0 K", "program": "dft", "known_error": "In our tests of r²SCAN on nine mostly stiff crystals without moments, the gap's dE/d ln V was on average 1.0 eV from the measured one and its dE/dP 7 meV per GPa, though a soft crystal's error per GPa can be many times that."}, "notes": ["Its molecules, chains or layers are only weakly bound to one another, so the modulus, and any slope per GPa, is rough.", "The remaining notes are on the crystal's structure and ground state.", "The ground state's band edges weren't searched for again with spin–orbit coupling, so its gap with that may be too wide. The ground state's two gaps alone don't show whether spin–orbit coupling has inverted the bands.", "Without spin–orbit coupling, the gap in r²SCAN+rVV10 of a compound of Pb, Bi or Po can be far wider than the real one, as it is in PbTe and Bi₂Te₃.", "With spin–orbit coupling a gap in r²SCAN+rVV10 is usually too narrow, unless the bands are inverted, so it needn't be nearer the real one than the gap without."], "caution": "Some of these results are doubtful; see the notes after them.", "structure": {"cell": {"a": 12.197, "b": 4.093, "c": 12.313, "beta": 107.94}, "sites": [["Bi", "2e", 0.0451, 0.25, 0.3364], ["Bi", "2e", 0.4246, 0.25, 0.8526], ["Bi", "2e", 0.6528, 0.25, 0.5692], ["Sb", "2e", 0.8157, 0.25, 0.0231], ["Se", "2e", 0.0349, 0.25, 0.8861], ["Se", "2e", 0.2344, 0.25, 0.2616], ["Se", "2e", 0.3906, 0.25, 0.0688], ["Se", "2e", 0.431, 0.25, 0.608], ["Se", "2e", 0.752, 0.25, 0.2088], ["Se", "2e", 0.8702, 0.25, 0.5069]], "relaxed_in": "r²SCAN+rVV10", "starting_structure": "a calculated one from the Alexandria database"}, "values": {"gap_slope_with_pressure_meV_per_GPa": 34.1, "gap_slope_with_log_volume_eV": -1.02, "least_direct_gap_slope_with_log_volume_eV": -0.34, "hydrostatic_bulk_modulus_GPa": 30.0}, "ground_state": {"method": "r²SCAN+rVV10", "program": "dft", "energy_above_hull_meV_per_atom": 24, "band_gap_eV": 0.9, "band_gap_with_spin_orbit_eV": 0.65, "magnetic_order": "none"}, "notes_on_the_results": {"notes": ["With 2% less and more volume (steps of 0.02 in ln V), and the shape and atoms relaxed, the pressure changes by +0.65 and −0.55 GPa, which is a bulk modulus of 30.0 GPa. Each 1% of volume changes a by 0.28%, b by 0.20% and c by 0.50%, and the angles too.", "The r²SCAN+rVV10 gap changes by +20 meV when squeezed and by −21 meV when stretched, so dE/d ln V is −1.02 eV and dE/dP is 34.1 meV per GPa.", "The least direct gap changes by +6 meV when squeezed and by −7 meV when stretched, so its dE/d ln V is −0.34 eV and its dE/dP is 11.2 meV per GPa.", "A slope of under 1 eV in the volume is within the method's error, so even its sign is unsure.", "Spin–orbit coupling may invert the bands, and these values, which leave it out, could then be far off."]}, "run_times": {"this_property": ["r²SCAN+rVV10 relaxation in a fixed cell, 9 runs (20 atoms, 81 k-points): from 42 s (5 steps) to 71 s (7 steps) on 16 vCPUs (AMD EPYC), summing to 8.5 min.", "r²SCAN+rVV10 single point with band energies, 3 runs (20 atoms, bands at 54 k-points): from 22 s (18 k-points) to 30 s (48 k-points) on 16 vCPUs (AMD EPYC), summing to 78 s.", "Together these used 2.6 vCPU-hours."]}}